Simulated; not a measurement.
{"formula": "MgSi2B12", "space_group": "Pnma", "property": "point defect", "of": {"defect": "interstitial H"}, "method": {"name": "r²SCAN supercell at one k-point, searched from several starting structures in PBEsol, corrected for its size, and set against HSE06's band edges", "program": "VASP 6.6.1, with our DFT code for the band edges and the permittivity, and pydefect 0.10.1 for the correction", "known_error": "Hydrogen's levels were 0.07 eV from measured ones on average in eight semiconductors; formation energies were 0.5 eV off for Schottky and Frenkel pairs, nearly all in halides, and a like calculation of neutral oxygen vacancies was 0.8 eV off."}, "notes": ["Charges from +1 to −1 were calculated, in a supercell of 120 atoms whose images lie 10.4 Å apart. There, at one mean-value k-point, away from Γ, VASP relaxed 14 defect structures with PBEsol, and then, with r²SCAN, the best at each charge that the defect held. A relaxation stops, often at its first step in the second functional, once it is predicted to gain under 4 meV more in the first or 8 meV in the second, and that gain is counted. One that runs out of steps may have up to 50 meV left. The size correction (after Kumagai and Oba) uses a static permittivity of 9.2 to 11.9 by axis.", "H₂ is taken as no richer than at 1000 K and 1 bar, and all else is at 0 K.", "Only its likeliest places were calculated, so a lower one may have been missed. Only the nearest neighbours are listed, so longer bonds may be left out. HSE06 often makes so wide a gap too narrow, by a few tenths of an eV or, in the widest, by over 2 eV, so levels may lie further from one edge or both than is given, and one just inside the true gap may be missed. The edges' error also passes into the formation energies of charged states, and of those with a shallow or localised carrier.", "The remaining notes are on the crystal's structure and ground state.", "The gap in r²SCAN is typically 20 to 30% too narrow, by our tests."], "values": {"host_band_gap_eV": 2.64, "stable_charges": [1, -1], "transition_levels": [{"charges": "+1/-1", "above_valence_band_eV": 1.83, "below_conduction_band_eV": 0.8}], "formation_energy_with_fermi_level_at_valence_band_top_eV": {"+1": 0.5, "0": 2.53, "-1": 4.17}, "formation_energy_with_fermi_level_in_mid_gap_eV": 1.82, "growth_for_these_energies": {"favours_the_defect": "most", "chemical_potentials_from_elements_at_0_K_eV": {"H": -0.71}, "in_equilibrium_with": ["H₂ gas at 1000 K and 1 bar"]}, "capture_of_a_carrier": {"charge_before": -1, "captures": "hole", "zero_phonon_line_eV": 1.64, "relaxation_energy_eV": 0.19, "mean_phonon_energy_meV": 117, "huang_rhys_factor": 1.7, "classical_barrier_to_nonradiative_capture_eV": 2.7, "emission_peak_if_radiative_eV": 1.45, "emission_width_at_300_K_eV": 0.36}}, "structure": {"cell": {"a": 11.003, "b": 6.113, "c": 8.377}, "sites": [["Mg", "4c", 0.0709, 0.25, 0.1589], ["Si", "4c", 0.0817, 0.25, 0.8679], ["Si", "4c", 0.4155, 0.25, 0.1012], ["B", "4c", 0.1007, 0.25, 0.4454], ["B", "4c", 0.1534, 0.25, 0.6487], ["B", "4c", 0.3526, 0.25, 0.3454], ["B", "4c", 0.403, 0.25, 0.5569], ["B", "8d", 0.1693, 0.5148, 0.9668], ["B", "8d", 0.1728, 0.017, 0.5301], ["B", "8d", 0.2082, 0.5919, 0.1662], ["B", "8d", 0.213, 0.091, 0.3335]], "relaxed_in": "r²SCAN", "starting_structure": "a measured one from the Crystallography Open Database"}, "ground_state": {"method": "r²SCAN", "program": "our DFT code", "energy_above_hull_meV_per_atom": 0, "magnetic_order": "none"}, "notes_on_the_results": {"notes": ["Aligned by the mean electrostatic potential, HSE06's valence-band top lies 0.44 eV below r²SCAN's, and its conduction-band bottom 0.08 eV above r²SCAN's, whose gap is 2.11 eV with the supercell's settings. Unless it is said below, a deep level stays put while those edges move, so its depth changes by that edge's shift.", "The level (+1/−1) takes more than one electron at once (negative U), and there the charge 0 lies 0.20 eV higher.", "At a charge of +1, it has 1 B at 1.25 Å. At a charge of −1, it has 1 Si at 1.67 Å and 1 Mg at 1.81 Å.", "At a charge of −1 the defect can capture a hole from the valence-band top, which frees 1.64 eV. The atoms then move, by 0.9 amu^½ Å in mass-weighted distance, and give 0.19 eV to phonons, so the emission peaks at 1.45 eV. Of that relaxation, 0.04 eV is the correction for the cell's size, mostly for the ions' polarisation beyond it. The motion and its forces are only those within the cell. By the forces that set off that motion, the phonons' mean energy is 117 meV, and so the Huang–Rhys factor is 1.7. That makes the band 0.35 eV wide at half its height in the cold, and 0.36 eV at 300 K. The two states' parabolas cross 2.7 eV up, which is the classical barrier to capture without light. Any error in HSE06's gap passes into these energies. This capture is at the level (0/−1), 1.64 eV above the valence-band top and 1.00 eV below the conduction-band bottom. That isn't among the levels above, since the state at a charge of 0 misses being stable by 0.20 eV where it comes nearest. In that state, with one unpaired electron and 51% of the atoms' spin on two B and one H, it has 1 Si at 1.62 Å. Stiff modes rule the phonons' mean energy, so the Huang–Rhys factor is a lower bound. In our tests in GaN, this method's emission peaks were 0.15 to 0.9 eV too low."]}, "run_times": {"this_property": ["Our DFT code, r²SCAN single point (60 atoms, 16 k-points): 11 s on 4 vCPUs (AMD EPYC).", "Our DFT code, HSE06 single point with band energies (60 atoms, 16 k-points, bands at 4 k-points): 3.1 min on 32 vCPUs (AMD EPYC).", "Our DFT code, r²SCAN single point with band energies (60 atoms, 54 k-points, bands at 4 k-points): 25 s on 16 vCPUs (Intel Xeon).", "Our DFT code, r²SCAN DFPT Γ-point phonons, permittivity and Born charges with their ground state (60 atoms, 36 k-points, further k-points of its own for the field's response): 2.7 min on 16 vCPUs (Intel Xeon).", "pydefect, finite-size charge corrections, 15 runs: 2 to 4 s each on 4 vCPUs, summing to 40 s.", "Its runs, timed or not, include those on the perfect crystal, and any on an element, but not those behind its hull of competing phases."]}}